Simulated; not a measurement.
{"formula": "FeMoO4", "space_group": "C2", "property": "relaxed structure and formation energy", "method": {"name": "r²SCAN+U (U = 2.5 eV on Fe and 2.7 eV on Mo)", "program": "dft", "known_error": "On oxides and halides with a U in our tests, it missed measured formation enthalpies by 0.03 eV per atom and volumes by 1% on average. Its competing phases and elements may have used any of our builds. Put on one zero, their energies agreed within 0.13 meV per atom in nine of ten, but about one magnetic run in fifty ended in another state."}, "notes": ["A learned potential took the relaxation's first steps, and DFT finished it. No distortion of lower symmetry was looked for, except any that an order of spins or orbitals brings, so the crystal may be unstable against one.", "The hull is built from a list of measured and predicted phases of these elements, in the same method. Most of those were relaxed by a learned potential and then loosely by DFT, which in a few left the potential's cell as it was.", "The energies of the metals with a U, and of O₂, F₂ and Cl₂, each have a shift that is fitted to measured formation enthalpies.", "A label such as O1 counts that element's sites, in the structure's order.", "The formation energy is relative to Fe's fitted energy, Mo's fitted energy and O₂'s fitted energy.", "Its gap is called direct or indirect in the zone of the magnetic cell, which is twice as large as the crystal's primitive cell and folds its bands.", "In our tests on oxides, the gap in r²SCAN with a U missed measured ones by 0.5 eV on average, and was about as often too wide as too narrow.", "r²SCAN+U can choose the wrong magnetic order, or give one to a crystal that really has none."], "caution": "Some of these results are doubtful; see the notes after them.", "structure": {"cell": {"a": 12.625, "b": 3.883, "c": 6.724, "beta": 107.64}, "sites": [["Fe", "4c", 0.199, 0, 0.308], ["Mo", "4c", 0.1024, 0.042, 0.7213], ["O", "4c", 0.0482, 0.987, 0.3642], ["O", "4c", 0.1132, 0.497, 0.6931], ["O", "4c", 0.1396, -0.0062, 0.9893], ["O", "4c", 0.2437, 0.9894, 0.6556]], "relaxed_in": "r²SCAN+U (U = 2.5 eV on Fe and 2.7 eV on Mo)", "before_relaxation": {"source": "a calculated one from the Open Quantum Materials Database", "space_group": "C2", "cell": {"a": 12.526, "b": 3.901, "c": 6.66, "beta": 106.74}, "sites": [["Fe", "4c", 0.1973, 0, 0.309], ["Mo", "4c", 0.1046, 0.0458, 0.7246], ["O", "4c", 0.048, 0.999, 0.3601], ["O", "4c", 0.1158, 0.5078, 0.6973], ["O", "4c", 0.1377, 0.0027, 0.9975], ["O", "4c", 0.2429, 0.9965, 0.648]]}}, "values": {"formation_energy_eV_per_atom": -1.819, "energy_above_hull_meV_per_atom": 43, "band_gap_eV": 1.11, "gap_is_direct": false, "least_direct_gap_eV": 1.13, "density_g_per_cm3": 4.56, "volume_Å3_per_atom": 13.09, "magnetic_order": "antiferromagnetic", "kind_of_order_is_decided_in_this_method": true, "net_moment_μB_per_formula_unit": 0.0, "dimensions_of_bonding": 3, "is_polar": true, "nearest_neighbours_Å": {"Mo–O": 1.73, "Fe–O": 2.02}, "neighbours": {"Fe": "6 O at 2.02 to 2.37 Å [FeO₆ octahedron, uneven bonds, angles 72 to 109°]", "Mo": "6 O at 1.73 to 2.30 Å [MoO₆ octahedron, uneven bonds, angles 73 to 104°]", "O1": "2 Mo at 1.82 and 2.30 Å and 1 Fe at 2.05 Å", "O2": "2 Mo at 1.79 and 2.13 Å (164° apart) and 1 Fe at 2.37 Å", "O3": "1 Mo at 1.73 Å and 1 Fe at 2.04 Å (Mo–O–Fe 171°)", "O4": "1 Mo at 1.97 Å and 3 Fe (1 at 2.02, 1 at 2.10 and 1 at 2.23 Å)"}, "shortest_distances_of_other_pairs_Å": {"Fe–Mo": 3.13, "Fe–Fe": 3.18, "Mo–Mo": 3.3}, "lowest_mixture_of_other_formulas": [{"formula": "Fe2Mo3O12", "space_group": "Pbcn", "share_of_atoms": 0.472, "formation_energy_eV_per_atom": -1.854, "structure_is_from": "the Materials Project"}, {"formula": "Fe2O3", "space_group": "R-3c", "share_of_atoms": 0.278, "formation_energy_eV_per_atom": -1.703, "structure_is_from": "the Materials Project"}, {"formula": "MoO2", "space_group": "P4_2/mnm", "share_of_atoms": 0.25, "formation_energy_eV_per_atom": -2.052, "structure_is_from": "the Materials Project"}], "energy_above_that_mixture_meV_per_atom": 43}, "measured": ["Measured on FeMoO4 (β (MnMoO4 type, monoclinic), C2/m): density 4.368 g/cm³ (X-ray density).", "Measured on FeMoO4 (phase not stated): formation enthalpy -257 kcal/mol (298 K).", "Measured on FeMoO4 (phase not stated): formation enthalpy -1.8569 eV/atom (298 K)."], "notes_on_the_results": {"notes": ["Through its 6 O, Fe shares edges with 2 Fe and 3 Mo, and corners with 2 Fe (Fe–O–Fe 141°) and 2 Mo. Through its 6 O, Mo shares edges with 3 Fe and 1 Mo, and corners with 2 Fe and 2 Mo (Mo–O–Mo 164°).", "Another structure of this formula, one built by analogy with a form of MnMoO₄, in space group P2/c, lies 35 meV per atom below the crystal. That structure has a formation energy of −1.854 eV per atom and 11.1 Å³ per atom, and is listed with 12 atoms in its primitive cell. On its own mesh of k-points, that structure's gap is 1.2 eV in r²SCAN+U (a full calculation may find another magnetic order, and a gap that differs by about 1 eV).", "Another structure of this formula, one from the Materials Project in space group P-1, lies 24 meV per atom below the crystal.", "Occupations of the d shells' natural orbitals, out of 1 for each spin, with U = 2.5 eV on Fe and 2.7 eV on Mo: Fe, majority 1.00, 0.99 × 3, 0.98 and minority 0.95, 0.12, 0.08, 0.05, 0.04; Mo, 0.41, 0.40, 0.39, 0.38, 0.36 in both spins.", "The electrons with a U may settle in several states, and this is the lowest that a search found in this cell."]}, "run_times": {"relaxation_and_ground_state": ["The learned potential PET-OMat, first guess at the structure, which DFT may not use (12 atoms): 10 s on 4 vCPUs (Intel Xeon).", "r²SCAN+U single point, 8 runs (12 atoms): from 11 s (72 k-points, light settings) to 48 s (72 k-points, spin-polarised) on 4 vCPUs (Intel Xeon), summing to 4.2 min.", "r²SCAN+U single point, 13 runs (spin-polarised): from 13 s (24 atoms, 3×3×3 k-mesh, light settings) to 81 s (24 atoms, 144 k-points) on 16 vCPUs (Intel Xeon), summing to 5.9 min.", "r²SCAN+U search for the lowest filling of the orbitals, 2 runs (spin-polarised, light settings): 41 s (24 atoms, 8 k-points) and 2.1 min (12 atoms, 16 k-points) on 4 vCPUs (Intel Xeon).", "r²SCAN+U relaxation, 2 runs (spin-polarised): 15 s (12 atoms, 72 k-points, 7 steps) and 60 s (24 atoms, 36 k-points, 6 steps) on 16 vCPUs.", "r²SCAN+U single point with band energies, 3 runs (24 atoms, 144 k-points, spin-polarised): from 64 s (bands at 47 k-points) to 2.3 min (bands at 156 k-points) on 16 vCPUs (Intel Xeon), summing to 4.6 min.", "Together these used 3.6 vCPU-hours."]}}